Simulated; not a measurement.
{"formula": "ScFeOs", "space_group": "Imma", "property": "Mössbauer parameters", "of": {"nucleus": "189Os"}, "method": {"name": "r²SCAN", "program": "dft", "known_error": "These runs use the DFT code's usual PAW data, as the ground state did."}, "notes": ["The parameters are for atoms at rest. Velocities are for the γ ray of 36.2 keV. The coupling is eQVzz, for the ground level's tabulated quadrupole moment Q of +860 mb (Stone, IAEA, INDC(NDS)-0833, 2021).", "The hyperfine field rests on the calculated magnetic order, leaves out its orbital and dipolar parts, which can be as large, and isn't given as a value. It has hardly been tested at this nucleus, and may be several times off.", "The isomer shift is against a source of ¹⁸⁹Ir, from the density at the nucleus by a straight line that is fitted to the measured shifts of 5 sites. So few sites, none of them in an alloy, make the known error itself unsure, and three of them are complex ions, which we calculated in salts of our own choice. We haven't compared this nucleus's calculated couplings with measured ones.", "Spin–orbit coupling is left out, which can move the gradients at and beside Os. In our tests it moved some heavy elements' by next to nothing, and Bi's in Bi₂Se₃ by over half.", "The gradients are those of the magnetic state, whose order, uneven filling of the orbitals or slight distortion can give a site a gradient or an asymmetry that the structure's symmetry forbids.", "The remaining notes are on the crystal's structure and ground state.", "r²SCAN can give a metal moments that are too large, or that the real one lacks, and can choose the wrong order."], "structure": {"cell": {"a": 5.046, "b": 5.122, "c": 7.284}, "sites": [["Sc", "4e", 0, 0.25, 0.6272], ["Fe", "4c", 0.25, 0.25, 0.25], ["Os", "4a", 0, 0, 0]], "relaxed_in": "r²SCAN", "starting_structure": "a calculated one from the Alexandria database"}, "values": {"sites": {"Os": {"isomer_shift_mm_per_s": -1.77, "quadrupole_coupling_mm_per_s": -13.0, "Vzz_1e21_V_per_m2": -18.3, "asymmetry": 0.32, "Vzz_axis": "at 33° to its shortest bond (to Os)", "contact_hyperfine_field_T": null}}}, "ground_state": {"method": "r²SCAN", "program": "dft", "energy_above_hull_meV_per_atom": 0, "magnetic_order": "ferromagnetic"}, "notes_on_the_results": {"notes": ["At Os the calculation gives a contact hyperfine field of −16.1 T, counted as positive along the crystal's net spin moment.", "By Löwdin's projections in the DFT code, Os's d orbitals hold 7.13 electrons, and dxy + dx²−y² − (dxz + dyz)/2 − dz² is +0.19, with z along the axis of Vzz. These counts move charge from anions to cations, so they compare only between sites with like neighbours, and to about 0.03 electron. A positive imbalance makes Vzz more positive, but uneven p orbitals, which aren't counted, often outweigh it."]}, "run_times": {"this_property": ["r²SCAN single point with electric field gradients (6 atoms, 16×16×16 k-mesh, spin-polarised): 59 s on 16 vCPUs (Intel Xeon).", "r²SCAN single point with electric field gradients on a coarser k-mesh as a check (6 atoms, 1,944 k-points, spin-polarised): 3.6 min on 4 vCPUs (Intel Xeon).", "r²SCAN single point (6 atoms, 10×10×10 k-mesh, spin-polarised): 53 s on 4 vCPUs (Intel Xeon).", "Together these used 34 vCPU-minutes."]}}